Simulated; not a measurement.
{"formula": "LiGaCr4Se8", "space_group": "F-43m", "property": "orbital make-up of the electronic states", "method": {"name": "r²SCAN, with Löwdin's projections of the states", "program": "our DFT code", "known_error": "In our tests on 61 crystals, our DFT code and VASP agreed within 0.05 eV on a centre and 1 point on a share nine times in ten, but another choice of orbitals often changes a share by 10 to 60% of itself, and typically moves a centre by 0.1 eV, or by 0.3 for an early metal's d and 0.7 for a metal's p."}, "notes": ["Our DFT code projects the states on free atoms' orbitals, made orthogonal by Löwdin's method, and our own script averages over energy, so counts and shares are approximate.", "A shell's centre is the mean energy of the middle 80% of its filled states, over all its element's atoms, and its marks are the means around their 10% and 90% points. Its count includes its share of the bonds, so a formally empty shell has one too.", "Energies are from the valence-band top, and states are counted down to −17 eV. A shell may have gaps between its marks, so its centre is a mean and needn't be a level. Weight in a distant band can pull a mark far out, and the centre too.", "The shares of the highest filled and the lowest empty state are means over any states that are degenerate with them. Those within 0.3 eV can differ, since a flatter band nearby can outweigh that state.", "The rest of the states lies in shells that aren't named, such as most elements' outer s, or in no orbital, as between the atoms. Most metals' empty p shells aren't projected on, so their neighbours' counts and shares take in part of that weight.", "These states are calculated without spin–orbit coupling, which would split Se 4p.", "The remaining notes are on the crystal's structure and ground state.", "r²SCAN can choose the wrong magnetic order, or give one to a crystal that really has none."], "caution": "The crystal's structure or ground state is in some doubt; see the notes after the results.", "structure": {"cell": {"a": 10.572}, "sites": [["Li", "4a", 0, 0, 0], ["Ga", "4c", 0.25, 0.25, 0.25], ["Cr", "16e", 0.6295, 0.6295, 0.6295], ["Se", "16e", 0.3839, 0.3839, 0.3839], ["Se", "16e", 0.8646, 0.8646, 0.8646]], "relaxed_in": "r²SCAN", "starting_structure": "a calculated one, made by putting other elements into a structure from the Materials Project or the Crystallography Open Database and relaxing it with the learned potential PET-OMat"}, "values": {"filled_shells": {"Ga 4s": {"electrons_per_atom": 1.1, "centre_eV": -7.46, "lower_mark_eV": -13.5, "upper_mark_eV": -4.0}, "Ga 4p": {"electrons_per_atom": 1.6, "centre_eV": null, "lower_mark_eV": null, "upper_mark_eV": -1.8}, "Cr 3d": {"electrons_per_atom": 4.7, "centre_eV": -2.0, "lower_mark_eV": -4.4, "upper_mark_eV": -0.9}, "Se 4p": {"electrons_per_atom": 4.6, "centre_eV": -2.69, "lower_mark_eV": -4.7, "upper_mark_eV": -0.8}}, "shares_within_0.3_eV_of_the_valence_band_top_percent": {"Se 4p": 71, "Cr 3d": 26, "the rest": 3}, "shares_within_0.3_eV_of_the_conduction_band_bottom_percent": {"Ga 4s": 34, "Cr 3d": 31, "Se 4p": 23, "Ga 4p": 1, "the rest": 11}, "shares_of_the_highest_filled_state_percent": {"Se 4p": 92, "Cr 3d": 4, "the rest": 3}, "shares_of_the_lowest_empty_state_percent": {"Ga 4s": 39, "Cr 3d": 29, "Se 4p": 19, "the rest": 13}, "other_spins_edge_below_the_valence_band_top_eV": 0.11, "other_spins_edge_above_the_conduction_band_bottom_eV": 0.55, "top_and_bottom_have_opposite_spins": true}, "ground_state": {"method": "r²SCAN", "program": "our DFT code", "energy_above_hull_meV_per_atom": 0, "magnetic_order": "ferromagnetic"}, "notes_on_the_results": {"notes": ["Part of Ga 4p lies far down, among the s bands, which pull its lower mark down to −13.1 eV, and can pull its centre too, which comes out at −6.04 eV, so neither is given as a value.", "The remaining notes are on the crystal's structure and ground state.", "The gap depends on the magnetic order: on the k-points of the final runs in r²SCAN, an order with opposed spins at +2.0 meV per Cr has a gap about 0.6 eV wider than the given order's.", "Without a U, the gap in r²SCAN of a compound with moments on an open d shell can be several times too narrow."]}, "run_times": {"this_property": ["Our DFT code, r²SCAN single point with density of states (14 atoms, 5×5×5 k-mesh, 9×9×9 k-mesh for the density of states, spin-polarised): 49 s on 16 vCPUs (Intel Xeon)."]}}